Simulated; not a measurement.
{"formula": "SrBiO3", "space_group": "P2_1/c", "property": "barrier to an ion's migration", "of": {"ion": "O", "charge": -2, "mechanism": "vacancy", "path": "the easiest"}, "method": {"name": "r²SCAN in a supercell, on paths from nudged elastic bands in the learned potential PET-MAD", "program": "The DFT code, with UPET 0.3.1 and ASE 3.30 for the paths", "known_error": "For doubly charged ions in crystals without moments we have compared only four barriers with measurements, which plain r²SCAN missed by 0.1 to 0.3 eV, three of them too low."}, "notes": ["The values leave out spin–orbit coupling.", "The remaining notes are on the crystal's structure and ground state.", "With spin–orbit coupling a gap in r²SCAN is usually too narrow, so it needn't be nearer the real one than the gap without."], "caution": "The crystal's structure or ground state is in some doubt; see the notes after the results.", "values": {"barrier_eV": null}, "structure": {"cell": {"a": 5.947, "b": 6.128, "c": 10.363, "beta": 124.94}, "sites": [["Sr", "4e", 0.2366, 0.0502, 0.7507], ["Bi", "2a", 0, 0, 0], ["Bi", "2d", 0.5, 0, 0.5], ["O", "4e", 0.1298, 0.2154, 0.4413], ["O", "4e", 0.2345, 0.6932, 0.4476], ["O", "4e", 0.3419, 0.0417, 0.2376]], "relaxed_in": "r²SCAN", "starting_structure": "a measured one from the Crystallography Open Database"}, "ground_state": {"method": "r²SCAN", "program": "dft", "energy_above_hull_meV_per_atom": 0, "magnetic_order": "none"}, "notes_on_the_results": {"notes": ["No barrier is given, since with the charge of O as a simple ion, the vacancy's supercell has no gap left, so either that isn't its charge or the supercell is too small.", "The search ran in the learned potential PET-MAD, in a supercell of 80 atoms that repeats every 11.9 Å, with the crystal's lattice held. The vacancy is made by removing O²⁻, against a uniform background charge.", "As the potential relaxes it, without DFT, the vacancy is lowest at O2. It is 0.06 eV higher at O1 and 0.10 eV higher at O3. In r²SCAN, with the potential's correction for the cell's size, O2 is the lowest, and O3 is 0.04 eV higher and O1 is 0.08 eV higher.", "Energies are counted from the vacancy's lowest form, and the potential's values, with the same correction for the cell's size, are in brackets. Those come from structures that the potential relaxed and DFT didn't. The vacancy's hops calculated in r²SCAN are one from O2 to O3, of 2.96 Å, with its saddle at 0.49 eV (0.68); one from O2 to O1, of 3.31 Å, at 0.91 eV (0.88).", "DFT's steps broke off before they had settled the saddle at 0.49 eV, so that energy is only the last step's, and is no result. The potential's own energies, on structures that it relaxed and DFT didn't, give 0.88 eV. DFT has no energy for the saddle that limits the path, and each figure that it has comes from a run that broke down, so it is no result.", "In the supercell the potential has 0.92 eV for the saddle that limits its own easiest path, and on the same structures, with no atom moved, a second potential, PET-OMat, has 0.75 eV.", "The remaining notes are on the crystal's structure and ground state.", "Learned potentials relaxed some other structures of this formula and put them higher, and DFT didn't calculate them, so one may still be lower.", "At its size, the gap in r²SCAN is typically 20 to 40% too narrow, by our tests, and can be under half the real one."]}, "run_times": {"this_property": ["The learned potential PET-MAD, relaxations and nudged elastic bands for a vacancy's hops (79 atoms, at least 15 paths, minima and saddles relaxed again with 319 atoms): 12 min on 16 vCPUs (AMD EPYC).", "The learned potential PET-MAD, finite-difference Hessian to precondition DFT's steps, 5 runs (79 atoms): 74 to 94 s each on 4 vCPUs (AMD EPYC), summing to 7.1 min.", "r²SCAN single point, 27 runs (79 atoms, 4 k-points, charged cell): 13 to 20 s each on 16 vCPUs (AMD EPYC), summing to 7.1 min.", "Together these used 5.4 vCPU-hours."]}}